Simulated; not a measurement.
{"formula": "Rb3GaO3", "space_group": "C2/m", "property": "Bader charges", "method": {"name": "r²SCAN, with Bader's analysis of the density", "program": "our DFT code", "known_error": "In our tests on over 100 crystals, our DFT code's and VASP's mean charges of an element differed by 0.01 e in the median, and by about 0.3 e at most, in perchlorates, where our DFT code's match a calculation with all the electrons."}, "notes": ["A Bader charge is not an oxidation state: in a salt it's usually smaller, and in an alloy it also counts how the atoms share the space.", "Our own script averages the atoms' charges, and gives any maximum of the density on a bond between two like atoms of a non-metal or metalloid to those atoms.", "The remaining notes are on the crystal's structure and ground state.", "The gap in r²SCAN is typically 20 to 30% too narrow, by our tests."], "values": {"mean_charges_e": {"Rb": 0.82, "Ga": 1.77, "O": -1.41}, "mean_basin_volumes_Å3": {"Rb": 25.3, "Ga": 9.8, "O": 18.2}}, "structure": {"cell": {"a": 7.403, "b": 11.461, "c": 6.795, "beta": 103.7}, "sites": [["Rb", "4g", 0, 0.1935, 0], ["Rb", "4h", 0, 0.2624, 0.5], ["Rb", "4i", 0.3719, 0, 0.1539], ["Ga", "4i", 0.1644, 0, 0.6483], ["O", "4i", 0.097, 0, 0.356], ["O", "8j", 0.2163, 0.368, 0.2342]], "relaxed_in": "r²SCAN", "starting_structure": "a calculated one from the Materials Project"}, "ground_state": {"method": "r²SCAN", "program": "our DFT code", "energy_above_hull_meV_per_atom": 0, "magnetic_order": "none"}, "run_times": {"this_property": ["Our DFT code, r²SCAN single point with Bader charges (14 atoms, 150 k-points): 8 s on 16 vCPUs (AMD EPYC)."]}}